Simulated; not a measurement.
{"formula": "MgCoMn3O8", "space_group": "Cm", "property": "a calculation that gave no result", "of": {"calculation": "magnetocrystalline anisotropy", "settings": {"functional": "r2SCAN", "self-consistent": false}}, "method": {"name": "magnetocrystalline anisotropy, for the crystal as relaxed in r²SCAN+U (U = 2.3 eV on Co and 1.7 eV on Mn)", "program": "dft"}, "notes": ["The remaining notes are on the crystal's structure and ground state.", "In our tests on oxides, the gap in r²SCAN with a U missed measured ones by 0.5 eV on average, and was about as often too wide as too narrow.", "r²SCAN+U can choose the wrong magnetic order, or give one to a crystal that really has none."], "caution": "The crystal's structure or ground state is in some doubt; see the notes after the results.", "structure": {"cell": {"a": 9.91, "b": 5.742, "c": 5.709, "beta": 121.86}, "sites": [["Mg", "2a", 0, 0, 0], ["Co", "2a", 0.3856, 0, 0.6214], ["Mn", "2a", 0.3845, 0, 0.1284], ["Mn", "4b", 0.1323, 0.2558, 0.6209], ["O", "2a", 0.1275, 0, 0.8363], ["O", "2a", 0.1522, 0, 0.4124], ["O", "2a", 0.612, 0, 0.8235], ["O", "2a", 0.6473, 0, 0.4228], ["O", "4b", 0.3635, 0.2243, 0.8549], ["O", "4b", 0.4108, 0.2221, 0.3989]], "relaxed_in": "r²SCAN+U (U = 2.3 eV on Co and 1.7 eV on Mn)", "starting_structure": "a calculated one from the Materials Project"}, "ground_state": {"method": "r²SCAN+U", "program": "dft", "energy_above_hull_meV_per_atom": 76, "magnetic_order": "ferromagnetic", "kind_of_order_is_decided_in_this_method": false}, "notes_on_the_results": {"notes": ["The anisotropy is not settled, since the spins' response to spin–orbit coupling comes out unstable. An unstable response may be the method's fault, or the calculated collinear order may be no minimum.", "The remaining notes are on the crystal's structure and ground state.", "The magnetic order is undecided, since the lowest states are too close to rank with confidence.", "The gap depends on the order: in r²SCAN+U and on the same k-points, another state, with opposed spins and no net moment, has a gap that is 0.46 eV wider."]}, "run_times": {"this_calculation": ["r²SCAN single point with force-theorem magnetic anisotropy, stopped by an error, 3 runs (13 atoms, 5×5×5 k-mesh, spin-polarised): 50 to 85 s each on 16 vCPUs (AMD EPYC), summing to 3.5 min."]}}